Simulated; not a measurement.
{"formula": "FeCo3", "space_group": "P-1", "property": "orbital make-up of the electronic states", "method": {"name": "r²SCAN, with Löwdin's projections of the states", "program": "our DFT code", "known_error": "In our tests on 61 crystals, our DFT code and VASP agreed within 0.05 eV on a centre and 1 point on a share nine times in ten, but another choice of orbitals often changes a share by 10 to 60% of itself, and typically moves a centre by 0.1 eV, or by 0.3 for an early metal's d and 0.7 for a metal's p."}, "notes": ["Our DFT code projects the states on free atoms' orbitals, made orthogonal by Löwdin's method, and our own script averages over energy, so counts and shares are approximate.", "A shell's centre is the mean energy of the middle 80% of its filled states, over all its element's atoms, and its marks are the means around their 10% and 90% points. Its count includes its share of the bonds, so a formally empty shell has one too.", "Energies are from the Fermi level, and states are counted down to −12 eV. A shell may have gaps between its marks, so its centre is a mean and needn't be a level. Weight in a distant band can pull a mark far out, and the centre too.", "Densities of states are of both spins, and are converged to about 5%, except beside narrow peaks and in dips. Those at the Fermi level are averaged over about 0.1 eV, so beside a steep edge they take in its tail.", "The rest of the states lies in shells that aren't named, such as most elements' outer s, or in no orbital, as between the atoms. Most metals' empty p shells aren't projected on, so their neighbours' counts and shares take in part of that weight.", "The remaining notes are on the crystal's structure and ground state.", "r²SCAN puts the magnetic metals Cr, Fe and Co too low in energy beside many of their compounds, so one that has been made can seem unstable, most of all where that element is among its competing phases.", "r²SCAN can give a metal moments that are too large, or that the real one lacks, and can choose the wrong order."], "values": {"filled_shells": {"Fe 3d": {"electrons_per_atom": 6.7, "centre_eV": -3.25, "lower_mark_eV": -5.4, "upper_mark_eV": -1.5}, "Co 3d": {"electrons_per_atom": 7.7, "centre_eV": -3.19, "lower_mark_eV": -5.2, "upper_mark_eV": -1.4}}, "states_at_the_fermi_level_per_eV_per_atom": 0.75, "mean_states_per_eV_per_atom_in_ranges_from_the_fermi_level": {"−1.5 to 0 eV": 0.51, "−0.3 to 0 eV": 0.68, "0 to 0.3 eV": 0.85, "0 to 1.5 eV": 1.17}, "shares_at_the_fermi_level_percent": {"Co 3d": 73, "Fe 3d": 14, "the rest": 13}, "states_at_the_fermi_level_per_eV_per_atom_of_its_element": {"Fe 3d": 0.42, "Co 3d": 0.72}}, "structure": {"cell": {"a": 4.669, "b": 4.673, "c": 4.674, "alpha": 117.03, "beta": 95.06, "gamma": 95.4}, "sites": [["Fe", "2i", 0.1276, 0.3115, 0.0639], ["Co", "2i", 0.1263, 0.8129, 0.5628], ["Co", "2i", 0.3743, 0.9406, 0.1884], ["Co", "2i", 0.3746, 0.4369, 0.6892]], "relaxed_in": "r²SCAN", "starting_structure": "a calculated one from the Alexandria database"}, "ground_state": {"method": "r²SCAN", "program": "our DFT code", "energy_above_hull_meV_per_atom": 22, "magnetic_order": "ferromagnetic"}, "notes_on_the_results": {"notes": ["Within 1.5 eV of the Fermi level the density of states, per eV and atom and averaged over about 0.1 eV, is highest (1.54) at +1.20 eV. Within 1.5 eV of the Fermi level it is lowest (0.35) at −0.95 eV."]}, "run_times": {"this_property": ["Our DFT code, r²SCAN single point with density of states (8 atoms, 648 k-points, 3,584-point k-mesh for the density of states, spin-polarised): 3.5 min on 16 vCPUs (AMD EPYC)."]}}